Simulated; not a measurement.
{"formula": "Sc4RhCu3", "space_group": "Pmmm", "property": "electric field gradients and quadrupole couplings", "method": {"name": "r²SCAN", "program": "dft", "known_error": "In our tests on 74 crystals, 83 quadrupole couplings of various elements lay typically 10% from the measured ones, and within 25% four times in five, though small ones can be far off."}, "notes": ["The gradients are for atoms at rest. Vzz is the tensor's principal value of largest size. A coupling is the size of eQVzz/h, for the isotope's tabulated quadrupole moment Q (Stone, IAEA, INDC(NDS)-0833, 2021). A site's number counts its element's sites in the structure's order."], "caution": "Some of these results are doubtful; see the notes after them.", "structure": {"cell": {"a": 3.218, "b": 4.575, "c": 9.163}, "sites": [["Sc", "1a", 0, 0, 0], ["Sc", "1c", 0, 0, 0.5], ["Sc", "2r", 0, 0.5, 0.2476], ["Rh", "1f", 0.5, 0.5, 0], ["Cu", "1h", 0.5, 0.5, 0.5], ["Cu", "2s", 0.5, 0, 0.2499]], "relaxed_in": "r²SCAN", "starting_structure": "a calculated one from the Alexandria database"}, "values": {"sites": {"Sc1": {"Vzz_1e21_V_per_m2": -1.61, "asymmetry": 0.8, "isotope": "45Sc", "quadrupole_coupling_size_MHz": 8.54, "highest_NQR_line_MHz": 1.71}, "Sc2": {"Vzz_1e21_V_per_m2": -0.4, "asymmetry": 0.4, "isotope": "45Sc", "quadrupole_coupling_size_MHz": 2.12, "highest_NQR_line_MHz": 0.447}, "Sc3": {"Vzz_1e21_V_per_m2": -0.73, "asymmetry": 0.62, "isotope": "45Sc", "quadrupole_coupling_size_MHz": 3.91, "highest_NQR_line_MHz": 0.804}, "Rh": {"Vzz_1e21_V_per_m2": null}, "Cu1": {"Vzz_1e21_V_per_m2": -0.26, "asymmetry": 0.99, "isotope": "63Cu", "quadrupole_coupling_size_MHz": 1.39, "highest_NQR_line_MHz": 0.798}, "Cu2": {"Vzz_1e21_V_per_m2": -0.23, "asymmetry": 0.76, "Vzz_axis": "along a", "isotope": "63Cu", "quadrupole_coupling_size_MHz": 1.23, "highest_NQR_line_MHz": 0.67}}}, "ground_state": {"method": "r²SCAN", "program": "dft", "energy_above_hull_meV_per_atom": 8, "magnetic_order": "none"}, "notes_on_the_results": {"notes": ["In 10²¹ V/m², Vzz comes out as +0.21 (asymmetry 0.33) at Rh. That isn't given as a value, since it changes much with the k-points.", "At Cu1, a coarser mesh of k-points changes the gradient by 13%.", "At Cu2, a coarser mesh of k-points changes the gradient by 13%.", "By Löwdin's projections, Cu1's d orbitals hold 9.69 electrons, and dxy + dx²−y² − (dxz + dyz)/2 − dz² is 0.00, with z along the axis of Vzz; Cu2's d orbitals hold 9.69 electrons, and dxy + dx²−y² − (dxz + dyz)/2 − dz² is 0.00, with z along the axis of Vzz. These counts move charge from anions to cations, so they compare only between sites with like neighbours, and to about 0.03 electron. A positive imbalance makes Vzz more positive, but uneven p orbitals, which aren't counted, often outweigh it.", "At Sc1, Sc2 and Sc3, a coarser mesh of k-points may change the gradient by up to a quarter, or by 0.04 × 10²¹ V/m² where it is small.", "Where the asymmetry is near 1, Vzz's sign and axis say little."]}, "run_times": {"this_property": ["r²SCAN single point with electric field gradients, 2 runs (8 atoms): 20 s (1,400 k-points) and 29 s (2,940 k-points) on 16 vCPUs (AMD EPYC).", "r²SCAN single point (8 atoms, 640 k-points): 40 s on 4 vCPUs (AMD EPYC).", "Together these used 16 vCPU-minutes."]}}